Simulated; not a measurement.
{"formula": "In7AlAs8", "space_group": "F-43m", "property": "point defect", "of": {"defect": "Sn on In's site", "site": ["In", "4a", 0, 0, 0]}, "method": {"name": "HSE06 supercell at one k-point, with the atoms held where r²SCAN+rVV10 left them after a search in PBEsol, and corrected for its size", "program": "VASP 6.6.1, with our DFT code for the band gap and the permittivities, and pydefect 0.10.1 for the correction", "known_error": "Twenty donors' levels were 0.13 eV from measured ones on average, but the eight deeper than 0.1 eV were 0.3 off and the worst 1.2."}, "notes": ["A shallow level's depth isn't the hybrid's own, since the model takes its mass and permittivity from the study in r²SCAN."], "caution": "Some of these results are doubtful; see the notes after them.", "structure": {"cell": {"a": 12.055}, "sites": [["In", "4a", 0, 0, 0], ["In", "24g", 0.0007, 0.25, 0.25], ["Al", "4b", 0.5, 0.5, 0.5], ["As", "16e", 0.3804, 0.3804, 0.3804], ["As", "16e", 0.875, 0.875, 0.875]], "relaxed_in": "r²SCAN+rVV10", "starting_structure": "an ordered model of a disordered alloy, made by putting other elements into a structure from the Materials Project or the Crystallography Open Database and relaxing it with the learned potential PET-OMat"}, "values": {"host_band_gap_eV": 0.69, "stable_charges": [1, 0], "transition_levels": [{"charges": "+1/0", "above_valence_band_eV": 0.69, "below_conduction_band_eV": 0.0, "kind": "shallow donor"}]}, "ground_state": {"method": "r²SCAN+rVV10", "program": "our DFT code", "energy_above_hull_meV_per_atom": 8, "magnetic_order": "none"}, "notes_on_the_results": {"notes": ["Charges from +1 to −1 were calculated, in a supercell of 64 atoms whose images lie 12.1 Å apart. There, at one mean-value k-point, away from Γ, VASP relaxed eight defect structures with PBEsol, and then, with r²SCAN+rVV10, the best at each charge that the defect held. A relaxation stops, often at its first step in the second functional, once it is predicted to gain under 4 meV more in the first or 8 meV in the second, and that gain is counted. One that runs out of steps may have up to 50 meV left. The size correction (after Kumagai and Oba) uses a static permittivity of 13.7, from our DFT code's perturbation theory with r²SCAN. That functional gives this crystal a direct gap of only 0.43 eV, so the permittivity is a rough one, from a coarse k-mesh that avoids the points of high symmetry. Of two sites it is on the one that is lowest at a charge of +1, by 0.08 eV in PBEsol. Its other charges were started only there, and on another site its levels may differ.", "VASP then ran HSE06 on two of the defect's structures and on the perfect cell, with the atoms held. Those are the states that were stable in r²SCAN or might become so, and the hybrid hasn't tested any other charge. The valence-band top is the perfect cell's highest level, moved by r²SCAN's step from its k-point to the true top, and the gap of 0.7 eV is HSE06's by our DFT code.", "As the Fermi level rises through the gap, the defect's charge goes from +1 to 0. (+1/0) is shallow: no deeper state of its electron was found, and a hydrogen-like model with a calculated band mass of 0.059 free-electron masses binds it by under 0.01 eV. No negative state was found to be stable in the gap.", "Counting from the valence-band top, the study from r²SCAN+rVV10's energies, in the same gap, has (+1/0) shallow, under 0.01 eV from the conduction-band bottom by a hydrogen-like model.", "At a charge of +1, it has 4 As at 2.61 Å, where In had 4 As at 2.61 Å.", "In HSE06 some of the charge is in a band at a charge of 0, so that state is left out.", "These further numbers aren't settled. A state at a charge of 0 isn't counted, since some of the charge is in a band. If it is counted, then by HSE06's own states, at +1 and 0, (+1/0) lies 0.84 eV inside the conduction band. The energy of so spread an electron depends on the cell. At its one k-point, the perfect crystal's lowest empty level lies 1.10 eV above the conduction-band bottom, and the electron gains up to 0.07 eV by exchange with itself.", "A DX centre isn't ruled out, since the search has missed that deep state of charge −1 in other such donors. With so narrow a gap in r²SCAN the bands are far from parabolic, so the band mass is rough, and so is a shallow level's depth. Only the nearest neighbours are listed, so longer bonds may be left out.", "The remaining notes are on the crystal's structure and ground state.", "In r²SCAN+rVV10, a gap as narrow as this crystal's is often half the real one, or less."]}, "run_times": {"this_property": ["Our DFT code, r²SCAN single point, 2 runs (16 atoms): 6 s (3×3×3 k-mesh) and 12 s (5×5×5 k-mesh) on 4 vCPUs (AMD EPYC).", "Our DFT code, r²SCAN single point with band energies (16 atoms, 4×4×4 k-mesh, bands at 32 k-points): 15 s on 16 vCPUs (AMD EPYC).", "Our DFT code, r²SCAN single point with band energies, 2 runs (16 atoms, 4×4×4 k-mesh): 10 s (bands at 2 k-points) and 15 s (bands at 4 k-points) on 4 vCPUs (AMD EPYC).", "Our DFT code, HSE06 single point (16 atoms, 4×4×4 k-mesh): 91 s on 16 vCPUs (AMD EPYC).", "Our DFT code, r²SCAN DFPT permittivity and Born charges with their ground state (16 atoms, 3×3×3 k-mesh): 1.9 min on 16 vCPUs (AMD EPYC).", "Our DFT code, r²SCAN DFPT Γ-point phonons with their ground state (16 atoms, 3×3×3 k-mesh): 11 min on 16 vCPUs (AMD EPYC).", "pydefect, finite-size charge corrections, 8 runs: 2 to 3 s each on 4 vCPUs (AMD EPYC), summing to 22 s.", "Its runs, timed or not, include those on the perfect crystal, and the semilocal search for the defect's structures."]}}